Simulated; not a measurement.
{"formula": "Ga2O3", "space_group": "C2/m", "property": "point defect", "of": {"defect": "Zn on Ga's site", "site": ["Ga", "4i", 0.0905, 0, 0.2948]}, "method": {"name": "HSE06 supercell at one k-point, with the atoms relaxed from where r²SCAN left them after a search in PBEsol, and corrected for its size, with r²SCAN's changes of energy in a larger supercell of 160 atoms", "program": "VASP 6.6.1, with our DFT code for the band gap and the permittivities, and pydefect 0.10.1 for the correction", "known_error": "Only two deep acceptors' levels were checked, which were 0.06 and 0.13 eV deeper than measured; it binds localised holes less deeply than our study in r²SCAN, by up to 2 eV in the widest gaps; those tests had no larger supercell and no relaxation in the hybrid."}, "notes": ["This Zn has no valence electron left to give once the defect's charge is −1, so at +1 the further holes are on the host's atoms, some of which may have formed a new bond. Only the nearest neighbours are listed, so longer bonds may be left out. An element's sites are numbered in the order in which the structure lists them.", "The remaining notes are on the crystal's structure and ground state.", "The gap in r²SCAN is typically 20 to 30% too narrow, by our tests."], "caution": "Some of these results are doubtful; see the notes after them.", "values": {"host_band_gap_eV": 4.21, "stable_charges": [1, 0, -1], "further_charges_may_be_stable": true, "transition_levels": [{"charges": "+1/0", "above_valence_band_eV": 0.19, "below_conduction_band_eV": 4.02}, {"charges": "0/-1", "above_valence_band_eV": 0.99, "below_conduction_band_eV": 3.22}], "capture_of_a_carrier": {"charge_before": 0, "captures": "electron", "zero_phonon_line_eV": 3.22, "relaxation_energy_eV": 1.25, "mean_phonon_energy_meV": 52, "huang_rhys_factor": 23.9, "classical_barrier_to_nonradiative_capture_eV": 0.78, "emission_peak_if_radiative_eV": 1.97, "emission_width_at_300_K_eV": 0.69}}, "measured": ["Measured on Ga2O3 (β, C2/m): defect level above the valence band 0.79 eV (film, for Zn, deep acceptor, Zn on Ga site, Mg-Zn co-doped, optical absorption)."], "structure": {"cell": {"a": 12.255, "b": 3.039, "c": 5.808, "beta": 103.81}, "sites": [["Ga", "4i", 0.0905, 0, 0.2948], ["Ga", "4i", 0.3413, 0, 0.1855], ["O", "4i", 0.1642, 0, 0.6092], ["O", "4i", 0.1733, 0, 0.0635], ["O", "4i", 0.4963, 0, 0.7562]], "relaxed_in": "r²SCAN", "starting_structure": "a measured one from the Crystallography Open Database"}, "ground_state": {"method": "r²SCAN", "program": "our DFT code", "energy_above_hull_meV_per_atom": 0, "magnetic_order": "none"}, "notes_on_the_results": {"notes": ["Charges from +1 to −1 were calculated, in a supercell of 80 atoms whose images lie 9.5 Å apart. There, at one mean-value k-point, away from Γ, VASP relaxed 36 defect structures with PBEsol, and then, with r²SCAN, the best at each charge that the defect held. A relaxation stops, often at its first step in the second functional, once it is predicted to gain under 4 meV more in the first or 8 meV in the second, and that gain is counted. One that runs out of steps may have up to 50 meV left. The size correction (after Kumagai and Oba) uses a static permittivity of 10.0 to 12.4 by axis. Each of two sites of Ga had its own search through the charges. The numbers here are for the site Ga1, on which the defect costs least in r²SCAN, to within 0.05 eV, at a charge of 0.", "VASP then relaxed the perfect cell and four of the defect's structures in HSE06, on the same lattice. The perfect cell's atoms moved by up to 0.01 Å, which gained 0.03 eV, and the defect's structures were given the same moves beforehand. The valence-band top is the perfect cell's highest level, moved by r²SCAN's step from its k-point to the true top. The gap of 4.21 eV is HSE06's by our DFT code on r²SCAN's structure, plus the 0.03 eV by which relaxing widened it at the cell's k-point.", "With r²SCAN, VASP also relaxed the states that are stable or nearly so in a larger supercell, of 160 atoms whose images lie 12.2 Å apart, and corrected them likewise. That changed their energies by +0.02 eV at 0 and −0.01 eV at −1. HSE06 wasn't run in that cell, and its energies at those charges are given the same changes.", "As the Fermi level rises through the gap, the defect's charge goes from +1 to 0, then −1. (+1/0) lies 0.19 eV above the valence-band top and 4.02 eV below the conduction-band bottom. (0/−1) lies 0.99 eV above the valence-band top and 3.22 eV below the conduction-band bottom.", "Counting from the valence-band top, the study from r²SCAN's energies, in HSE06's gap of 4.18 eV on r²SCAN's structure, has (0/−1) at 1.47 eV. That study's energy at a charge of 0 isn't plain r²SCAN's, whose self-interaction tends to spread a carrier. The trapped hole's energy is taken from its orbital, as calculated in the same structure without that carrier.", "At a charge of −1, it has 4 O at 1.92 to 1.96 Å, where Ga had 4 O at 1.83 to 1.86 Å. At a charge of 0, with one unpaired electron and 71% of the atoms' spin on one O, it has 4 O at 1.89 to 2.02 Å, where Ga had 4 O at 1.83 to 1.86 Å. At a charge of +1, it has 4 O at 1.82 to 2.02 Å, where Ga had 4 O at 1.83 to 1.86 Å, and lies 0.6 Å off the site, and one O atom has moved 1.0 Å off its site.", "The defect's own relaxation in HSE06 gained 0.08 eV at +1, 0.04 eV at 0 and 0.01 eV at −1. With self-interaction taken out, the study in r²SCAN traps a hole 1.47 eV from the valence-band top, at a charge of 0. Methods can differ by half an eV or more on such a carrier, even on one structure.", "At a charge of 0 the defect can capture an electron from the conduction-band bottom, which frees 3.22 eV. The atoms then move, by 2.3 amu^½ Å in mass-weighted distance, and give 1.25 eV to phonons, so the emission peaks at 1.97 eV. Of that relaxation, 0.35 eV is the correction for the cell's size, mostly for the ions' polarisation beyond it. The motion and its forces are only those within the cell. By the forces that set off that motion, the phonons' mean energy is 52 meV, and so the Huang–Rhys factor is 24. That makes the band 0.60 eV wide at half its height in the cold, and 0.69 eV at 300 K. The two states' parabolas cross 0.78 eV up, which is the classical barrier to capture without light. Any error in HSE06's gap passes into these energies. Stiff modes rule the phonons' mean energy, so the Huang–Rhys factor is a lower bound. In our one test, HSE06 put the emission of C in GaN 0.6 eV too low.", "The levels on the other site are only for information, and are from r²SCAN's energies in the first supercell, counted from HSE06's valence-band top. On Ga2 it costs 0.04 eV more in mid-gap, and has (0/−1) at 1.39 eV.", "No starting structure put a second hole into the first one's distortion, so a state with two may lie lower than any here, which would deepen its level or add one.", "In the study in r²SCAN, the last hole at a charge of +1 is bound hardly more deeply, if at all, than one that traps itself in the perfect crystal, which gains 0.67 eV with its self-interaction avoided. So it may belong or pass to the host, and that charge may not be stable. HSE06 often makes so wide a gap too narrow, by a few tenths of an eV or, in the widest, by over 2 eV, so levels may lie further from one edge or both than is given, and one just inside the true gap may be missed."]}, "run_times": {"this_property": ["Our DFT code, r²SCAN single point (10 atoms, 96 k-points): 14 s on 4 vCPUs (Intel Xeon).", "Our DFT code, HSE06 single point with band energies (10 atoms, 72 k-points, bands at 5 k-points): 32 s on 16 vCPUs (Intel Xeon).", "Our DFT code, r²SCAN single point with band energies (10 atoms, 200 k-points, bands at 4 k-points): 5 s on 4 vCPUs (Intel Xeon).", "Our DFT code, r²SCAN DFPT Γ-point phonons, permittivity and Born charges with their ground state (10 atoms, 96 k-points, further k-points of its own for the field's response): 20 s on 16 vCPUs (Intel Xeon).", "pydefect, finite-size charge corrections, 53 runs: 2 to 4 s each on 4 vCPUs (AMD EPYC), summing to 2.1 min.", "Its runs, timed or not, include those on the perfect crystal, and the semilocal search for the defect's structures."]}}